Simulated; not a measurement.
{"series": "The intrinsic stacking fault on (1 1 1) in zinc-blende ZnSe(1−x)Te(x)", "what_changes": "the composition", "about": "These values are gathered from the members' own records, and the series may have further members that aren't given here. A pair of members is compared in the methods that have both. The methods disagree on it if two put it in opposite orders, each by more than any stated margin, and it's otherwise too close to tell if one is within that margin. Signs are counted likewise. A percentage is null where the mean size is within the margin. Agreement between methods doesn't show that they're right.", "quantities": [{"quantity": "the fault's energy, in mJ/m²", "methods_and_checks": ["r²SCAN relaxed a member in the DFT code, with plane waves and PAW, and any other functional is a single point on that structure, scaled to its own volume but for HSE06 and TASK. The changes from the pure host missed their check against six measured alloys, of Cu, Ag, Ni and Ge. All fell, as measured, but five fell too far, and the median error was 91% (19 mJ/m²). In Cu that can take the energy below zero, where the measured ones stay positive. The one semiconductor was GeSi, whose measured change is within its own error. Real alloys needn't be random."], "members": [{"member": "x = 0", "r2SCAN": 18.5, "HSE06": 13.1, "PBEsol": 18.9}, {"member": "x = 0.25", "note": "Its 3 quasirandom cells span 0.9 mJ/m².", "r2SCAN": 19.7, "HSE06": 14.2, "PBEsol": 19.4}, {"member": "x = 0.5", "note": "Its 3 quasirandom cells span 0.1 mJ/m².", "r2SCAN": 20.3, "HSE06": 15.0, "PBEsol": 19.8}], "agreement": {"margin": 3.0, "all methods": {"on_each_member's_sign": {"agree": 3, "disagree": 0}, "on_each_pair's_order": {"agree": 0, "disagree": 0, "too_close_to_tell": 3}}, "HSE06 against r2SCAN": {"on_each_member's_sign": {"agree": 3, "disagree": 0}, "on_each_pair's_order": {"agree": 0, "disagree": 0, "too_close_to_tell": 3}, "mean_difference": -5.4, "mean_absolute_difference_as_percent_of_the_mean_size": 27.7, "mean_absolute_difference_in_changes_between_members_as_percent_of_their_mean_size": null}, "PBEsol against r2SCAN": {"on_each_member's_sign": {"agree": 3, "disagree": 0}, "on_each_pair's_order": {"agree": 0, "disagree": 0, "too_close_to_tell": 3}, "mean_difference": -0.133, "mean_absolute_difference_as_percent_of_the_mean_size": 2.1, "mean_absolute_difference_in_changes_between_members_as_percent_of_their_mean_size": null}}}]}